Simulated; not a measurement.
{"formula": "Mn2HfTe4", "space_group": "C2/m", "property": "lattice thermal conductivity", "of": {"temperature_K": 600}, "method": {"name": "the phonons' Boltzmann equation with three-phonon, four-phonon and isotope scattering but none by spins, and wave-like tunnelling between branches, on forces from r²SCAN+rVV10", "program": "The DFT code, phono3py 4.13 and FourPhonon 1.3, with our own scripts for the force constants", "known_error": "In our test of r²SCAN near 300 K on 7 crystals with such strongly damped phonons, it was typically a factor of 1.4 from the measured value, and mostly too low. None of those was a metal or a magnet, or held hydrogen."}, "notes": ["The crystal is taken as perfectly ordered, and any mixing of its elements on one kind of site, as in a solid solution, would usually lower the conductivity, and greatly if their masses differ widely.", "The conductivity is a mean over directions, for the perfect lattice as it is at 0 K, whether or not that survives to this temperature.", "The force constants were fitted to the forces in 206 randomly displaced supercells, without the long-range forces of Born charges, for which the crystal's gap in r²SCAN+rVV10 is too narrow.", "The forces are those of the antiferromagnetic state that was calculated, at 0 K. Heat that the spins carry is left out, and so is their scattering of phonons. That scattering would lower the lattice's part, above all where the spins are disordered. In our test at 300 K, MnF₂, MnO and MnTe, and NiO and Fe₂O₃ with a U, came out at 0.7 to 1.4 times their measured conductivities, but Cr₂O₃ at 3.4 times.", "The strongest bonds set the cubic forces' share, which says little of a loosely held atom.", "The carriers' medians are weighted by the heat that each mode carries, and that of the free path needn't be the product of the other two. These medians follow whichever modes still carry the heat, so more scattering can raise them.", "Branches are counted from the lowest at each wavevector.", "The phonons' mesh has 1,530 wavevectors, and a listed mode's share of the heat is that of all its equivalent wavevectors together. The modes nearest Γ also stand for the longer waves that the mesh misses, so their shares, and those of the lowest frequencies, depend on the mesh. The four-phonon rates are sampled at random, so the lifetime and share of a mode that is scattered mostly that way can be far off.", "Tunnelling between branches is in the conductivity, and is left out of the shares of the heat and of the medians.", "An element's sites are numbered in the order in which the structure lists them.", "The heat capacity and the diffusivity too are the vibrations' alone.", "Wavevectors q are in the reciprocal axes of the conventional cell.", "The values leave out spin–orbit coupling.", "The remaining notes are on the crystal's structure and ground state.", "r²SCAN+rVV10 can choose the wrong magnetic order, or give one to a crystal that really has none."], "caution": "Some of these results are doubtful; see the notes after them.", "values": {"conductivity_W_per_m_K": 0.78, "conductivity_by_axis_W_per_m_K": {"a": 0.66, "b": 1.0, "c": 0.6}, "principal_conductivities_W_per_m_K": [0.57, 0.76, 1.0], "isotopically_pure_conductivity_W_per_m_K": 0.78, "conductivity_in_100_nm_grains_W_per_m_K": 0.69, "conductivity_by_axis_within_one_100_nm_grain_W_per_m_K": {"a": 0.56, "b": 0.91, "c": 0.51}, "frequency_below_which_heat_is_carried_in_100_nm_grains_cm-1": {"50%": 42, "90%": 108}, "percent_of_heat_by_the_lowest_three_branches_in_100_nm_grains": 66, "lattice_thermal_diffusivity_mm2_per_s": 0.51, "isochoric_heat_capacity_MJ_per_m3_K": 1.53, "heat_carriers": {"median_free_path_nm": 5.7, "median_speed_km_per_s": 1.7, "median_lifetime_ps": 3.5, "percent_of_heat_capacity_that_carries_half_the_heat": 1.6}, "frequency_below_which_heat_is_carried_cm-1": {"50%": 36, "90%": 103}, "percent_of_heat_by_frequency_cm-1": {"0 to 20": 23, "20 to 40": 31, "40 to 60": 20, "60 to 80": 11, "80 to 100": 5, "100 to 120": 5, "120 to 140": 3, "over 140": 3}, "percent_of_heat_by_branch": {"1": 19, "2": 28, "3": 25, "4": 4, "5": 4, "6": 4, "7 to 21": 17}, "modes_that_carry_the_most_heat": [{"branch": 3, "at": "q = (1/5, 0, 0)", "equivalent_wavevectors": 2, "frequency_cm-1": 18, "speed_km_per_s": 3.5, "lifetime_ps": 31, "percent_of_heat": 3.2}, {"branch": 3, "at": "q = (0, 1/17, 0)", "equivalent_wavevectors": 2, "frequency_cm-1": 16, "speed_km_per_s": 3.3, "lifetime_ps": 31, "percent_of_heat": 2.8}, {"branch": 3, "at": "q = (0, 0, 1/9)", "equivalent_wavevectors": 2, "frequency_cm-1": 21, "speed_km_per_s": 3.5, "lifetime_ps": 19, "percent_of_heat": 2.1}, {"branch": 2, "at": "q = (1/5, 0, −1/9)", "equivalent_wavevectors": 2, "frequency_cm-1": 11, "speed_km_per_s": 1.9, "lifetime_ps": 59, "percent_of_heat": 1.8}, {"branch": 2, "at": "q = (1/5, 1/17, 0)", "equivalent_wavevectors": 4, "frequency_cm-1": 14, "speed_km_per_s": 2.0, "lifetime_ps": 31, "percent_of_heat": 1.8}, {"branch": 2, "at": "q = (0, 1/17, 1/9)", "equivalent_wavevectors": 4, "frequency_cm-1": 16, "speed_km_per_s": 2.1, "lifetime_ps": 27, "percent_of_heat": 1.7}, {"branch": 1, "at": "q = (1/5, 0, −1/9)", "equivalent_wavevectors": 2, "frequency_cm-1": 11, "speed_km_per_s": 1.9, "lifetime_ps": 47, "percent_of_heat": 1.4}, {"branch": 3, "at": "q = (1/5, 1/17, −1/9)", "equivalent_wavevectors": 4, "frequency_cm-1": 24, "speed_km_per_s": 3.1, "lifetime_ps": 9.9, "percent_of_heat": 1.4}], "heat_capacity_weighted_anharmonic_linewidth_percent_of_frequency": 6.6, "cubic_forces_at_classical_thermal_displacements_percent_of_harmonic": 29, "four_phonon_percent_of_heat_carrying_phonons_scattering": 22, "tunnelling_percent_of_conductivity": 20}, "structure": {"cell": {"a": 14.622, "b": 4.045, "c": 7.173, "beta": 117.59}, "sites": [["Mn", "4i", 0.2598, 0, 0.3059], ["Hf", "2a", 0, 0, 0], ["Te", "4i", 0.1124, 0, 0.4475], ["Te", "4i", 0.3654, 0, 0.0301]], "relaxed_in": "r²SCAN+rVV10", "starting_structure": "a calculated one from the Alexandria database"}, "ground_state": {"method": "r²SCAN+rVV10", "program": "dft", "energy_above_hull_meV_per_atom": 57, "magnetic_order": "antiferromagnetic"}, "notes_on_the_results": {"notes": ["The direction of the lowest principal value lies 20° from c.", "The conductivity would be 25% higher without four-phonon scattering, and 1% lower in the relaxation-time approximation.", "Our own correction for the longest sound waves, which phono3py's mesh samples poorly, gives 9% of the conductivity.", "The grains' walls are taken to scatter every phonon. The conductivity in grains includes 0.16 W/(m K) of tunnelling, which was calculated again with the walls' scattering added to the modes' widths. The values by axis within one grain include tunnelling.", "Tunnelling isn't calculated again for the mean values without four-phonon scattering and with one isotope of each element, but is held at 0.16 W/(m K).", "By the fitted force constants, the lowest optical mode at Γ is 52 cm⁻¹, moving the atoms mostly along b, with 63% of its kinetic energy on Te (63% on Te1) and 37% on Mn; and the lowest mode of the waves that double the cell, at q = (1, 0, 1/2), is 32 cm⁻¹, moving the atoms mostly along b, with 61% of its kinetic energy on Te (50% on Te1 and 11% on Te2), 23% on Mn and 16% on Hf. Under 40 cm⁻¹ the fit can be off by tens of cm⁻¹, and can hide a weak instability. A mode can be low because its atoms are heavy, so these shares needn't show which atom is held most loosely.", "At 600 K its phonons are strongly damped. Heat then also shifts their frequencies, which is left out, and can change the value by a third or more.", "A separate calculation of its harmonic spectrum, by frozen waves, found no imaginary mode at its own wavevectors.", "The remaining notes are on the crystal's structure and ground state.", "Calculated moments can open a gap as narrow as this crystal's in one that is really a metal, as r²SCAN's do in TaSe₂, though a real gap may also be wider."]}, "run_times": {"this_property": ["Drawing of randomly displaced supercells: 1 s on 4 vCPUs (Intel Xeon).", "r²SCAN+rVV10 single point, 210 runs (spin-polarised): from 19 s (28 atoms, 18 k-points) to 2.5 min (35 atoms, 24 k-points) on 16 vCPUs, summing to 3.1 h.", "phono3py and FourPhonon, phonon Boltzmann transport with three-phonon scattering and randomly sampled four-phonon processes, after a fit of force constants to given forces (7 atoms, 1,530 three-phonon q-points): 4.7 min on 16 vCPUs (Intel Xeon).", "Together these used 52 vCPU-hours."]}}